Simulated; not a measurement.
{"material": "amorphous Ta₀.₇Y₀.₃O₂.₂ on 4H-SiC", "family": "amorphous insulators on GaN and silicon carbide", "design": {"channel": "4H-SiC", "host": "Ta", "guest": "Y", "share": 0.3, "nitrogen": 0}, "what": "one periodic stack of amorphous Ta₀.₇Y₀.₃O₂.₂ and 4H-SiC(0001), with two interfaces", "formula": "Ta21Y9C120H24O78Si120", "method": "Quenched from the melt with the learned potential PET-MAD, and partly relaxed in r²SCAN with the channel's inner planes held. The barriers use this stack's line-up, HSE06 edges for the channel, and dielectric-dependent PBE0 edges for the vibrating glass. The channel is two mirrored halves, whose backs are capped with hydrogen and face each other across a gap.", "check_against_measurements": {"summary": "Barriers for holes were compared with 18 photoemission values from three groups, mostly of simple oxides on GaN. A change of insulator within one group's values was 0.63 eV off, against 1.03 eV for predicting no change, but among the metal oxides alone it was hardly better than predicting no change. Barriers for electrons failed the same check (1.6 eV off, no better than no change), and oxynitrides, the interface's own dipole and the other properties are unchecked.", "properties": {"barrier for holes": {"bar": "missed, with an error in a change of 0.63 eV, where 0.5 was allowed and predicting no change gives 1.03", "least_change_taken_as_resolved": "0.65 eV"}}, "failed": {"barrier for electrons": "an error in a change of 1.63 eV, against a bar of 0.50 and 1.60 for predicting no change"}}, "known_limit": "Against 12 measured cases on GaN and SiC, ten of this method's conduction edges were within about 0.8 eV, as often high as low. MgO's was about 3 eV too low, and that of an oxide of Al and Ti 1.5 eV too high. So a change in the barrier for electrons between insulators was no better than predicting none.", "caveats": ["By our own rule, a cell is partly crystallised if its cations' strongest Bragg peak is over half a perfect crystal's. Glassy ones have 0.15 to 0.4 of it, and some lie between.", "The hybrid's gaps of these glasses can miss those of real films by about 2 eV either way. Silica's is 9.9 eV against a measured 8.9 (Afanas'ev and Stesmans, 2000), and MgO's barriers on GaN are 2.3 eV for holes and 0.1 for electrons, against a measured 1.2 and 2.8 (Supardan and colleagues, 2019)."], "quench_ps": 13.8, "partly_crystallised": false, "strongest_bragg_peak_of_the_cations": 0.252, "barriers_ev": {"electrons": -0.04, "holes": 2.758}, "r2scan_gap_at_one_k_point_ev": 2.223, "largest_force_left_ev_angstrom": 0.087, "structure_from_learned_potential": {"lattice_angstrom": [[9.228, 5.328, 0.0], [-9.228, 5.328, 0.0], [0.0, 0.0, 45.296]], "sites_fractional": [["Si", 0.9994, 0.4981, 0.6037], ["Si", 0.1629, 0.8278, 0.6073], ["Si", 0.9934, 0.0045, 0.609], ["Si", 0.1668, 0.3338, 0.6049], ["Si", 0.3299, 0.6648, 0.6052], ["Si", 0.3378, 0.1653, 0.6065], ["Si", 0.4969, 0.4981, 0.6038], ["Si", 0.6661, 0.8375, 0.605], ["Si", 0.4943, 0.9957, 0.6031], ["Si", 0.6657, 0.3295, 0.6026], ["Si", 0.8257, 0.6614, 0.607], ["Si", 0.8306, 0.1674, 0.6026], ["C", 0.1653, 0.666, 0.5907], ["C", 0.3271, 0.9956, 0.5913], ["C", 0.1664, 0.1638, 0.5934], ["C", 0.3322, 0.5007, 0.5908], ["C", 0.4969, 0.8303, 0.591], ["C", 0.499, 0.3323, 0.5905], ["C", 0.6647, 0.6678, 0.5917], ["C", 0.8325, 0.0005, 0.5906], ["C", 0.6621, 0.1625, 0.5892], ["C", 0.8322, 0.4999, 0.5912], ["C", 0.9953, 0.8333, 0.5951], ["C", 0.9995, 0.3328, 0.5902], ["Si", 0.1668, 0.667, 0.5494], ["Si", 0.3314, 0.999, 0.5497], ["Si", 0.1662, 0.1653, 0.5506], ["Si", 0.333, 0.5003, 0.5494], ["Si", 0.4993, 0.8325, 0.5493], ["Si", 0.4992, 0.3328, 0.5492], ["Si", 0.6667, 0.6671, 0.5498], ["Si", 0.8338, 0.9998, 0.5494], ["Si", 0.6657, 0.1657, 0.5485], ["Si", 0.8333, 0.5006, 0.5494], ["Si", 0.9992, 0.8339, 0.5511], ["Si", 0.0003, 0.3334, 0.5491], ["C", 0.1667, 0.5, 0.5356], ["C", 0.3333, 0.8333, 0.5356], ["C", 0.1667, 1.0, 0.5356], ["C", 0.3333, 0.3333, 0.5356], ["C", 0.5, 0.6667, 0.5356], ["C", 0.5, 0.1667, 0.5356], ["C", 0.6667, 0.5, 0.5356], ["C", 0.8333, 0.8333, 0.5356], ["C", 0.6667, 1.0, 0.5356], ["C", 0.8333, 0.3333, 0.5356], ["C", 0.0, 0.6667, 0.5356], ["C", 0.0, 0.1667, 0.5356], ["Si", 0.1667, 0.5, 0.4938], ["Si", 0.3333, 0.8333, 0.4938], ["Si", 0.1667, 1.0, 0.4938], ["Si", 0.3333, 0.3333, 0.4938], ["Si", 0.5, 0.6667, 0.4938], ["Si", 0.5, 0.1667, 0.4938], ["Si", 0.6667, 0.5, 0.4938], ["Si", 0.8333, 0.8333, 0.4938], ["Si", 0.6667, 1.0, 0.4938], ["Si", 0.8333, 0.3333, 0.4938], ["Si", 0.0, 0.6667, 0.4938], ["Si", 0.0, 0.1667, 0.4938], ["C", 0.1667, 0.6667, 0.4799], ["C", 0.3333, 0.0, 0.4799], ["C", 0.1667, 0.1667, 0.4799], ["C", 0.3333, 0.5, 0.4799], ["C", 0.5, 0.8333, 0.4799], ["C", 0.5, 0.3333, 0.4799], ["C", 0.6667, 0.6667, 0.4799], ["C", 0.8333, 0.0, 0.4799], ["C", 0.6667, 0.1667, 0.4799], ["C", 0.8333, 0.5, 0.4799], ["C", 0.0, 0.8333, 0.4799], ["C", 0.0, 0.3333, 0.4799], ["Si", 0.1667, 0.6667, 0.4382], ["Si", 0.3333, 0.0, 0.4382], ["Si", 0.1667, 0.1667, 0.4382], ["Si", 0.3333, 0.5, 0.4382], ["Si", 0.5, 0.8333, 0.4382], ["Si", 0.5, 0.3333, 0.4382], ["Si", 0.6667, 0.6667, 0.4382], ["Si", 0.8333, 0.0, 0.4382], ["Si", 0.6667, 0.1667, 0.4382], ["Si", 0.8333, 0.5, 0.4382], ["Si", 0.0, 0.8333, 0.4382], ["Si", 0.0, 0.3333, 0.4382], ["C", 1.0, 0.5, 0.4245], ["C", 0.1667, 0.8333, 0.4245], ["C", 0.0, 0.0, 0.4245], ["C", 0.1667, 0.3333, 0.4245], ["C", 0.3333, 0.6667, 0.4245], ["C", 0.3333, 0.1667, 0.4245], ["C", 0.5, 0.5, 0.4245], ["C", 0.6667, 0.8333, 0.4245], ["C", 0.5, 1.0, 0.4245], ["C", 0.6667, 0.3333, 0.4245], ["C", 0.8333, 0.6667, 0.4245], ["C", 0.8333, 0.1667, 0.4245], ["Si", 1.0, 0.5, 0.3827], ["Si", 0.1667, 0.8333, 0.3827], ["Si", 0.0, 0.0, 0.3827], ["Si", 0.1667, 0.3333, 0.3827], ["Si", 0.3333, 0.6667, 0.3827], ["Si", 0.3333, 0.1667, 0.3827], ["Si", 0.5, 0.5, 0.3827], ["Si", 0.6667, 0.8333, 0.3827], ["Si", 0.5, 1.0, 0.3827], ["Si", 0.6667, 0.3333, 0.3827], ["Si", 0.8333, 0.6667, 0.3827], ["Si", 0.8333, 0.1667, 0.3827], ["C", 0.1667, 0.6667, 0.3687], ["C", 0.3333, 0.0, 0.3687], ["C", 0.1667, 0.1667, 0.3687], ["C", 0.3333, 0.5, 0.3687], ["C", 0.5, 0.8333, 0.3687], ["C", 0.5, 0.3333, 0.3687], ["C", 0.6667, 0.6667, 0.3687], ["C", 0.8333, 0.0, 0.3687], ["C", 0.6667, 0.1667, 0.3687], ["C", 0.8333, 0.5, 0.3687], ["C", 0.0, 0.8333, 0.3687], ["C", 0.0, 0.3333, 0.3687], ["H", 0.1667, 0.6667, 0.3451], ["H", 0.3333, 0.0, 0.3451], ["H", 0.1667, 0.1667, 0.3451], ["H", 0.3333, 0.5, 0.3451], ["H", 0.5, 0.8333, 0.3451], ["H", 0.5, 0.3333, 0.3451], ["H", 0.6667, 0.6667, 0.3451], ["H", 0.8333, 0.0, 0.3451], ["H", 0.6667, 0.1667, 0.3451], ["H", 0.8333, 0.5, 0.3451], ["H", 0.0, 0.8333, 0.3451], ["H", 0.0, 0.3333, 0.3451], ["Si", 0.0049, 0.5061, 0.9989], ["Si", 0.1602, 0.8339, 0.9982], ["Si", 0.999, 0.0018, 0.0004], ["Si", 0.1707, 0.3434, 0.9979], ["Si", 0.3352, 0.6754, 0.002], ["Si", 0.3359, 0.1689, 0.9991], ["Si", 0.5042, 0.4997, 0.9998], ["Si", 0.6681, 0.833, 0.0018], ["Si", 0.5016, 0.0052, 0.9994], ["Si", 0.6721, 0.3364, 0.0018], ["Si", 0.8356, 0.6686, 0.0004], ["Si", 0.8335, 0.1629, 0.9987], ["C", 0.1663, 0.6713, 0.0144], ["C", 0.3306, 0.0003, 0.0125], ["C", 0.1696, 0.1728, 0.0117], ["C", 0.3376, 0.505, 0.0132], ["C", 0.5032, 0.839, 0.0144], ["C", 0.5016, 0.333, 0.0142], ["C", 0.6674, 0.6654, 0.0143], ["C", 0.8338, 0.0008, 0.0149], ["C", 0.6701, 0.1685, 0.0137], ["C", 0.8377, 0.5028, 0.014], ["C", 0.9996, 0.836, 0.0144], ["C", 0.0004, 0.3348, 0.0121], ["Si", 0.1661, 0.6677, 0.0556], ["Si", 0.3323, 0.9997, 0.0549], ["Si", 0.1674, 0.1682, 0.0547], ["Si", 0.3339, 0.5005, 0.0553], ["Si", 0.5005, 0.8346, 0.0558], ["Si", 0.4999, 0.333, 0.0557], ["Si", 0.6667, 0.6662, 0.0558], ["Si", 0.8334, 0.0003, 0.0559], ["Si", 0.6676, 0.1667, 0.0554], ["Si", 0.8347, 0.5006, 0.0556], ["Si", 0.0001, 0.8337, 0.0556], ["Si", 1.0, 0.3335, 0.0547], ["C", 0.1667, 0.5, 0.0694], ["C", 0.3333, 0.8333, 0.0694], ["C", 0.1667, 1.0, 0.0694], ["C", 0.3333, 0.3333, 0.0694], ["C", 0.5, 0.6667, 0.0694], ["C", 0.5, 0.1667, 0.0694], ["C", 0.6667, 0.5, 0.0694], ["C", 0.8333, 0.8333, 0.0694], ["C", 0.6667, 1.0, 0.0694], ["C", 0.8333, 0.3333, 0.0694], ["C", 0.0, 0.6667, 0.0694], ["C", 0.0, 0.1667, 0.0694], ["Si", 0.1667, 0.5, 0.1112], ["Si", 0.3333, 0.8333, 0.1112], ["Si", 0.1667, 1.0, 0.1112], ["Si", 0.3333, 0.3333, 0.1112], ["Si", 0.5, 0.6667, 0.1112], ["Si", 0.5, 0.1667, 0.1112], ["Si", 0.6667, 0.5, 0.1112], ["Si", 0.8333, 0.8333, 0.1112], ["Si", 0.6667, 1.0, 0.1112], ["Si", 0.8333, 0.3333, 0.1112], ["Si", 0.0, 0.6667, 0.1112], ["Si", 0.0, 0.1667, 0.1112], ["C", 0.1667, 0.6667, 0.1251], ["C", 0.3333, 0.0, 0.1251], ["C", 0.1667, 0.1667, 0.1251], ["C", 0.3333, 0.5, 0.1251], ["C", 0.5, 0.8333, 0.1251], ["C", 0.5, 0.3333, 0.1251], ["C", 0.6667, 0.6667, 0.1251], ["C", 0.8333, 0.0, 0.1251], ["C", 0.6667, 0.1667, 0.1251], ["C", 0.8333, 0.5, 0.1251], ["C", 0.0, 0.8333, 0.1251], ["C", 0.0, 0.3333, 0.1251], ["Si", 0.1667, 0.6667, 0.1668], ["Si", 0.3333, 0.0, 0.1668], ["Si", 0.1667, 0.1667, 0.1668], ["Si", 0.3333, 0.5, 0.1668], ["Si", 0.5, 0.8333, 0.1668], ["Si", 0.5, 0.3333, 0.1668], ["Si", 0.6667, 0.6667, 0.1668], ["Si", 0.8333, 0.0, 0.1668], ["Si", 0.6667, 0.1667, 0.1668], ["Si", 0.8333, 0.5, 0.1668], ["Si", 0.0, 0.8333, 0.1668], ["Si", 0.0, 0.3333, 0.1668], ["C", 1.0, 0.5, 0.1805], ["C", 0.1667, 0.8333, 0.1805], ["C", 0.0, 0.0, 0.1805], ["C", 0.1667, 0.3333, 0.1805], ["C", 0.3333, 0.6667, 0.1805], ["C", 0.3333, 0.1667, 0.1805], ["C", 0.5, 0.5, 0.1805], ["C", 0.6667, 0.8333, 0.1805], ["C", 0.5, 1.0, 0.1805], ["C", 0.6667, 0.3333, 0.1805], ["C", 0.8333, 0.6667, 0.1805], ["C", 0.8333, 0.1667, 0.1805], ["Si", 1.0, 0.5, 0.2223], ["Si", 0.1667, 0.8333, 0.2223], ["Si", 0.0, 0.0, 0.2223], ["Si", 0.1667, 0.3333, 0.2223], ["Si", 0.3333, 0.6667, 0.2223], ["Si", 0.3333, 0.1667, 0.2223], ["Si", 0.5, 0.5, 0.2223], ["Si", 0.6667, 0.8333, 0.2223], ["Si", 0.5, 1.0, 0.2223], ["Si", 0.6667, 0.3333, 0.2223], ["Si", 0.8333, 0.6667, 0.2223], ["Si", 0.8333, 0.1667, 0.2223], ["C", 0.1667, 0.6667, 0.2363], ["C", 0.3333, 0.0, 0.2363], ["C", 0.1667, 0.1667, 0.2363], ["C", 0.3333, 0.5, 0.2363], ["C", 0.5, 0.8333, 0.2363], ["C", 0.5, 0.3333, 0.2363], ["C", 0.6667, 0.6667, 0.2363], ["C", 0.8333, 0.0, 0.2363], ["C", 0.6667, 0.1667, 0.2363], ["C", 0.8333, 0.5, 0.2363], ["C", 0.0, 0.8333, 0.2363], ["C", 0.0, 0.3333, 0.2363], ["H", 0.1667, 0.6667, 0.2599], ["H", 0.3333, 0.0, 0.2599], ["H", 0.1667, 0.1667, 0.2599], ["H", 0.3333, 0.5, 0.2599], ["H", 0.5, 0.8333, 0.2599], ["H", 0.5, 0.3333, 0.2599], ["H", 0.6667, 0.6667, 0.2599], ["H", 0.8333, 0.0, 0.2599], ["H", 0.6667, 0.1667, 0.2599], ["H", 0.8333, 0.5, 0.2599], ["H", 0.0, 0.8333, 0.2599], ["H", 0.0, 0.3333, 0.2599], ["O", 0.0493, 0.418, 0.9083], ["O", 0.2553, 0.9436, 0.8407], ["Y", 0.5015, 0.8092, 0.6746], ["O", 0.1797, 0.708, 0.9162], ["Y", 0.2624, 0.63, 0.8094], ["O", 0.6562, 0.9021, 0.9155], ["O", 0.3553, 0.1841, 0.9619], ["O", 0.3244, 0.6689, 0.6421], ["O", 0.0839, 0.9084, 0.789], ["O", 0.2094, 0.9079, 0.735], ["O", 0.5354, 0.4491, 0.9105], ["Ta", 0.372, 0.8623, 0.7378], ["O", 0.0372, 0.4097, 0.8084], ["O", 0.6736, 0.3413, 0.9651], ["Y", 0.9812, 0.8073, 0.7141], ["O", 0.8526, 0.818, 0.9228], ["O", 0.0114, 0.5043, 0.6396], ["O", 0.1104, 0.0556, 0.7078], ["O", 0.501, 0.4933, 0.6399], ["Ta", 0.2999, 0.4154, 0.7592], ["O", 0.4027, 0.9474, 0.8879], ["O", 0.4985, 0.0609, 0.7455], ["Ta", 0.6421, 0.7176, 0.7276], ["O", 0.0031, 0.6296, 0.6949], ["O", 0.9553, 0.6473, 0.7509], ["O", 0.3732, 0.1677, 0.642], ["Ta", 0.6376, 0.5368, 0.6711], ["O", 0.7865, 0.2205, 0.8737], ["O", 0.2112, 0.5208, 0.7517], ["Ta", 0.8837, 0.4577, 0.8189], ["O", 0.7411, 0.2545, 0.813], ["Ta", 0.2656, 0.0488, 0.8054], ["Y", 0.5637, 0.1211, 0.856], ["Ta", 0.6963, 0.8979, 0.8131], ["O", 0.3221, 0.1678, 0.7682], ["O", 0.8414, 0.5549, 0.9121], ["Ta", 0.6453, 0.1537, 0.7766], ["O", 0.0958, 0.3023, 0.8536], ["Y", 0.4425, 0.8654, 0.9297], ["O", 0.9436, 0.1918, 0.6956], ["Ta", 0.2124, 0.8129, 0.8757], ["O", 0.5187, 0.8077, 0.7296], ["Y", 0.9895, 0.4709, 0.7301], ["O", 0.473, 0.1025, 0.8042], ["O", 0.5721, 0.3398, 0.8492], ["Ta", 0.1419, 0.6352, 0.6682], ["O", 0.1122, 0.2468, 0.7701], ["O", 0.4868, 0.9945, 0.6392], ["O", 0.399, 0.107, 0.6968], ["O", 0.6668, 0.3123, 0.6383], ["Ta", 0.8357, 0.9853, 0.9376], ["Ta", 0.6855, 0.4581, 0.8815], ["O", 0.5964, 0.361, 0.686], ["O", 0.3737, 0.6176, 0.9177], ["Ta", 0.5235, 0.3122, 0.9402], ["O", 0.3032, 0.7821, 0.6973], ["O", 0.7834, 0.7681, 0.8115], ["O", 0.6641, 0.6078, 0.8664], ["O", 0.5021, 0.0153, 0.964], ["O", 0.6709, 0.8267, 0.9658], ["O", 0.8278, 0.1697, 0.6382], ["Ta", 0.5358, 0.1637, 0.6652], ["O", 0.2101, 0.6667, 0.8533], ["O", 0.2151, 0.1734, 0.8226], ["O", 0.0291, 0.5262, 0.9629], ["O", 0.7864, 0.2998, 0.7537], ["O", 0.9573, 0.1084, 0.9063], ["Ta", 0.9657, 0.2588, 0.8843], ["O", 0.1758, 0.342, 0.6399], ["O", 0.1831, 0.3829, 0.9619], ["O", 0.9854, 0.0, 0.9648], ["O", 0.7569, 0.5181, 0.7989], ["Ta", 0.8231, 0.0502, 0.6701], ["O", 0.1382, 0.4833, 0.6925], ["O", 0.669, 0.8561, 0.641], ["O", 0.7483, 0.8857, 0.6979], ["Ta", 0.0798, 0.2418, 0.8117], ["O", 0.3176, 0.792, 0.7749], ["Ta", 0.1902, 0.5374, 0.9373], ["O", 0.1586, 0.801, 0.6432], ["O", 0.7961, 0.6357, 0.6433], ["O", 0.5124, 0.564, 0.7543], ["O", 0.1312, 0.8275, 0.9622], ["O", 0.3301, 0.6905, 0.9663], ["Y", 0.5761, 0.5434, 0.8212], ["O", 0.0277, 0.6517, 0.8065], ["O", 0.9087, 0.0721, 0.8149], ["O", 0.5209, 0.6119, 0.6915], ["Y", 0.6008, 0.6649, 0.9268], ["O", 0.3133, 0.3189, 0.723], ["O", 0.5802, 0.2504, 0.9059], ["Y", 0.1671, 0.2924, 0.6836], ["O", 0.5163, 0.7184, 0.8129], ["O", 0.8283, 0.1333, 0.9627], ["Ta", 0.2841, 0.1141, 0.727], ["O", 0.323, 0.4432, 0.802], ["O", 0.6774, 0.9967, 0.7793], ["Ta", 0.9114, 0.7232, 0.785], ["O", 0.8413, 0.6636, 0.9648], ["O", 0.9682, 0.0205, 0.6454], ["O", 0.816, 0.7914, 0.7526], ["O", 0.0605, 0.8332, 0.8926], ["O", 0.6401, 0.9675, 0.8431], ["O", 0.7544, 0.6428, 0.7054], ["Ta", 0.9772, 0.7305, 0.9308], ["O", 0.5159, 0.4872, 0.9635], ["O", 0.642, 0.0687, 0.6823], ["O", 0.8654, 0.4935, 0.8572]]}, "structure_after_r2scan": {"lattice_angstrom": [[9.228, 5.328, 0.0], [-9.228, 5.328, 0.0], [0.0, 0.0, 45.296]], "sites_fractional": [["Si", 0.9997, 0.4975, 0.6038], ["Si", 0.1632, 0.8278, 0.6068], ["Si", 0.9934, 0.0026, 0.6087], ["Si", 0.1667, 0.3323, 0.605], ["Si", 0.3301, 0.6642, 0.6051], ["Si", 0.3381, 0.1642, 0.6062], ["Si", 0.4971, 0.497, 0.6042], ["Si", 0.6663, 0.8364, 0.605], ["Si", 0.4947, 0.995, 0.603], ["Si", 0.6665, 0.3286, 0.6026], ["Si", 0.8262, 0.6606, 0.6068], ["Si", 0.831, 0.1664, 0.6027], ["C", 0.1654, 0.6653, 0.5907], ["C", 0.3276, 0.995, 0.5912], ["C", 0.1667, 0.1629, 0.5934], ["C", 0.3323, 0.4995, 0.5912], ["C", 0.4973, 0.8297, 0.5911], ["C", 0.4997, 0.3319, 0.5907], ["C", 0.6647, 0.6666, 0.5919], ["C", 0.8325, 0.9996, 0.5906], ["C", 0.6627, 0.1618, 0.5894], ["C", 0.8326, 0.4991, 0.5913], ["C", 0.9954, 0.8323, 0.595], ["C", 0.9997, 0.3322, 0.5904], ["Si", 0.1669, 0.6668, 0.5494], ["Si", 0.3315, 0.9988, 0.5496], ["Si", 0.1664, 0.1651, 0.5505], ["Si", 0.3331, 0.5002, 0.5495], ["Si", 0.4994, 0.8323, 0.5493], ["Si", 0.4995, 0.3327, 0.5493], ["Si", 0.6666, 0.6669, 0.5498], ["Si", 0.8336, 0.9997, 0.5494], ["Si", 0.6658, 0.1655, 0.5486], ["Si", 0.8334, 0.5003, 0.5494], ["Si", 0.9991, 0.8336, 0.5509], ["Si", 0.0003, 0.3333, 0.5492], ["C", 0.1667, 0.5, 0.5356], ["C", 0.3333, 0.8333, 0.5356], ["C", 0.1667, 1.0, 0.5356], ["C", 0.3333, 0.3333, 0.5356], ["C", 0.5, 0.6667, 0.5356], ["C", 0.5, 0.1667, 0.5356], ["C", 0.6667, 0.5, 0.5356], ["C", 0.8333, 0.8333, 0.5356], ["C", 0.6667, 1.0, 0.5356], ["C", 0.8333, 0.3333, 0.5356], ["C", 0.0, 0.6667, 0.5356], ["C", 0.0, 0.1667, 0.5356], ["Si", 0.1667, 0.5, 0.4938], ["Si", 0.3333, 0.8333, 0.4938], ["Si", 0.1667, 1.0, 0.4938], ["Si", 0.3333, 0.3333, 0.4938], ["Si", 0.5, 0.6667, 0.4938], ["Si", 0.5, 0.1667, 0.4938], ["Si", 0.6667, 0.5, 0.4938], ["Si", 0.8333, 0.8333, 0.4938], ["Si", 0.6667, 1.0, 0.4938], ["Si", 0.8333, 0.3333, 0.4938], ["Si", 0.0, 0.6667, 0.4938], ["Si", 0.0, 0.1667, 0.4938], ["C", 0.1667, 0.6667, 0.4799], ["C", 0.3333, 0.0, 0.4799], ["C", 0.1667, 0.1667, 0.4799], ["C", 0.3333, 0.5, 0.4799], ["C", 0.5, 0.8333, 0.4799], ["C", 0.5, 0.3333, 0.4799], ["C", 0.6667, 0.6667, 0.4799], ["C", 0.8333, 0.0, 0.4799], ["C", 0.6667, 0.1667, 0.4799], ["C", 0.8333, 0.5, 0.4799], ["C", 0.0, 0.8333, 0.4799], ["C", 0.0, 0.3333, 0.4799], ["Si", 0.1667, 0.6667, 0.4382], ["Si", 0.3333, 0.0, 0.4382], ["Si", 0.1667, 0.1667, 0.4382], ["Si", 0.3333, 0.5, 0.4382], ["Si", 0.5, 0.8333, 0.4382], ["Si", 0.5, 0.3333, 0.4382], ["Si", 0.6667, 0.6667, 0.4382], ["Si", 0.8333, 0.0, 0.4382], ["Si", 0.6667, 0.1667, 0.4382], ["Si", 0.8333, 0.5, 0.4382], ["Si", 0.0, 0.8333, 0.4382], ["Si", 0.0, 0.3333, 0.4382], ["C", 1.0, 0.5, 0.4245], ["C", 0.1667, 0.8333, 0.4245], ["C", 0.0, 0.0, 0.4245], ["C", 0.1667, 0.3333, 0.4245], ["C", 0.3333, 0.6667, 0.4245], ["C", 0.3333, 0.1667, 0.4245], ["C", 0.5, 0.5, 0.4245], ["C", 0.6667, 0.8333, 0.4245], ["C", 0.5, 1.0, 0.4245], ["C", 0.6667, 0.3333, 0.4245], ["C", 0.8333, 0.6667, 0.4245], ["C", 0.8333, 0.1667, 0.4245], ["Si", 1.0, 0.5, 0.3827], ["Si", 0.1667, 0.8333, 0.3827], ["Si", 0.0, 0.0, 0.3827], ["Si", 0.1667, 0.3333, 0.3827], ["Si", 0.3333, 0.6667, 0.3827], ["Si", 0.3333, 0.1667, 0.3827], ["Si", 0.5, 0.5, 0.3827], ["Si", 0.6667, 0.8333, 0.3827], ["Si", 0.5, 1.0, 0.3827], ["Si", 0.6667, 0.3333, 0.3827], ["Si", 0.8333, 0.6667, 0.3827], ["Si", 0.8333, 0.1667, 0.3827], ["C", 0.1667, 0.6667, 0.3687], ["C", 0.3333, 0.0, 0.3687], ["C", 0.1667, 0.1667, 0.3687], ["C", 0.3333, 0.5, 0.3687], ["C", 0.5, 0.8333, 0.3687], ["C", 0.5, 0.3333, 0.3687], ["C", 0.6667, 0.6667, 0.3687], ["C", 0.8333, 0.0, 0.3687], ["C", 0.6667, 0.1667, 0.3687], ["C", 0.8333, 0.5, 0.3687], ["C", 0.0, 0.8333, 0.3687], ["C", 0.0, 0.3333, 0.3687], ["H", 0.1667, 0.6667, 0.3451], ["H", 0.3333, 0.0, 0.3451], ["H", 0.1667, 0.1667, 0.3451], ["H", 0.3333, 0.5, 0.3451], ["H", 0.5, 0.8333, 0.3451], ["H", 0.5, 0.3333, 0.3451], ["H", 0.6667, 0.6667, 0.3451], ["H", 0.8333, 0.0, 0.3451], ["H", 0.6667, 0.1667, 0.3451], ["H", 0.8333, 0.5, 0.3451], ["H", 0.0, 0.8333, 0.3451], ["H", 0.0, 0.3333, 0.3451], ["Si", 0.0063, 0.5051, 0.9987], ["Si", 0.1602, 0.8325, 0.9984], ["Si", 0.9988, 0.0008, 0.0008], ["Si", 0.1708, 0.3416, 0.9982], ["Si", 0.3355, 0.6745, 0.0024], ["Si", 0.3353, 0.1675, 0.9992], ["Si", 0.504, 0.4984, 0.0001], ["Si", 0.6678, 0.8327, 0.0017], ["Si", 0.5013, 0.004, 0.9994], ["Si", 0.6721, 0.3356, 0.0018], ["Si", 0.8347, 0.6682, 0.0003], ["Si", 0.8335, 0.1631, 0.9992], ["C", 0.1665, 0.6705, 0.0145], ["C", 0.3305, 0.9992, 0.0125], ["C", 0.1695, 0.1716, 0.0118], ["C", 0.3377, 0.504, 0.0133], ["C", 0.5034, 0.8384, 0.0145], ["C", 0.5016, 0.3319, 0.0143], ["C", 0.6672, 0.6653, 0.0142], ["C", 0.8336, 0.0002, 0.015], ["C", 0.6698, 0.168, 0.0137], ["C", 0.8383, 0.5028, 0.0135], ["C", 0.9993, 0.8351, 0.0143], ["C", 0.0008, 0.3341, 0.0122], ["Si", 0.1659, 0.6676, 0.0557], ["Si", 0.3321, 0.9993, 0.0549], ["Si", 0.1673, 0.1679, 0.0548], ["Si", 0.3341, 0.5003, 0.0553], ["Si", 0.5007, 0.8346, 0.0559], ["Si", 0.4999, 0.3327, 0.0558], ["Si", 0.6667, 0.6662, 0.0557], ["Si", 0.8332, 0.0, 0.056], ["Si", 0.6674, 0.1665, 0.0555], ["Si", 0.8348, 0.5006, 0.0554], ["Si", 0.9998, 0.8333, 0.0556], ["Si", 0.9999, 0.3334, 0.0548], ["C", 0.1667, 0.5, 0.0694], ["C", 0.3333, 0.8333, 0.0694], ["C", 0.1667, 1.0, 0.0694], ["C", 0.3333, 0.3333, 0.0694], ["C", 0.5, 0.6667, 0.0694], ["C", 0.5, 0.1667, 0.0694], ["C", 0.6667, 0.5, 0.0694], ["C", 0.8333, 0.8333, 0.0694], ["C", 0.6667, 1.0, 0.0694], ["C", 0.8333, 0.3333, 0.0694], ["C", 0.0, 0.6667, 0.0694], ["C", 0.0, 0.1667, 0.0694], ["Si", 0.1667, 0.5, 0.1112], ["Si", 0.3333, 0.8333, 0.1112], ["Si", 0.1667, 1.0, 0.1112], ["Si", 0.3333, 0.3333, 0.1112], ["Si", 0.5, 0.6667, 0.1112], ["Si", 0.5, 0.1667, 0.1112], ["Si", 0.6667, 0.5, 0.1112], ["Si", 0.8333, 0.8333, 0.1112], ["Si", 0.6667, 1.0, 0.1112], ["Si", 0.8333, 0.3333, 0.1112], ["Si", 0.0, 0.6667, 0.1112], ["Si", 0.0, 0.1667, 0.1112], ["C", 0.1667, 0.6667, 0.1251], ["C", 0.3333, 0.0, 0.1251], ["C", 0.1667, 0.1667, 0.1251], ["C", 0.3333, 0.5, 0.1251], ["C", 0.5, 0.8333, 0.1251], ["C", 0.5, 0.3333, 0.1251], ["C", 0.6667, 0.6667, 0.1251], ["C", 0.8333, 0.0, 0.1251], ["C", 0.6667, 0.1667, 0.1251], ["C", 0.8333, 0.5, 0.1251], ["C", 0.0, 0.8333, 0.1251], ["C", 0.0, 0.3333, 0.1251], ["Si", 0.1667, 0.6667, 0.1668], ["Si", 0.3333, 0.0, 0.1668], ["Si", 0.1667, 0.1667, 0.1668], ["Si", 0.3333, 0.5, 0.1668], ["Si", 0.5, 0.8333, 0.1668], ["Si", 0.5, 0.3333, 0.1668], ["Si", 0.6667, 0.6667, 0.1668], ["Si", 0.8333, 0.0, 0.1668], ["Si", 0.6667, 0.1667, 0.1668], ["Si", 0.8333, 0.5, 0.1668], ["Si", 0.0, 0.8333, 0.1668], ["Si", 0.0, 0.3333, 0.1668], ["C", 1.0, 0.5, 0.1805], ["C", 0.1667, 0.8333, 0.1805], ["C", 0.0, 0.0, 0.1805], ["C", 0.1667, 0.3333, 0.1805], ["C", 0.3333, 0.6667, 0.1805], ["C", 0.3333, 0.1667, 0.1805], ["C", 0.5, 0.5, 0.1805], ["C", 0.6667, 0.8333, 0.1805], ["C", 0.5, 1.0, 0.1805], ["C", 0.6667, 0.3333, 0.1805], ["C", 0.8333, 0.6667, 0.1805], ["C", 0.8333, 0.1667, 0.1805], ["Si", 1.0, 0.5, 0.2223], ["Si", 0.1667, 0.8333, 0.2223], ["Si", 0.0, 0.0, 0.2223], ["Si", 0.1667, 0.3333, 0.2223], ["Si", 0.3333, 0.6667, 0.2223], ["Si", 0.3333, 0.1667, 0.2223], ["Si", 0.5, 0.5, 0.2223], ["Si", 0.6667, 0.8333, 0.2223], ["Si", 0.5, 1.0, 0.2223], ["Si", 0.6667, 0.3333, 0.2223], ["Si", 0.8333, 0.6667, 0.2223], ["Si", 0.8333, 0.1667, 0.2223], ["C", 0.1667, 0.6667, 0.2363], ["C", 0.3333, 0.0, 0.2363], ["C", 0.1667, 0.1667, 0.2363], ["C", 0.3333, 0.5, 0.2363], ["C", 0.5, 0.8333, 0.2363], ["C", 0.5, 0.3333, 0.2363], ["C", 0.6667, 0.6667, 0.2363], ["C", 0.8333, 0.0, 0.2363], ["C", 0.6667, 0.1667, 0.2363], ["C", 0.8333, 0.5, 0.2363], ["C", 0.0, 0.8333, 0.2363], ["C", 0.0, 0.3333, 0.2363], ["H", 0.1667, 0.6667, 0.2599], ["H", 0.3333, 0.0, 0.2599], ["H", 0.1667, 0.1667, 0.2599], ["H", 0.3333, 0.5, 0.2599], ["H", 0.5, 0.8333, 0.2599], ["H", 0.5, 0.3333, 0.2599], ["H", 0.6667, 0.6667, 0.2599], ["H", 0.8333, 0.0, 0.2599], ["H", 0.6667, 0.1667, 0.2599], ["H", 0.8333, 0.5, 0.2599], ["H", 0.0, 0.8333, 0.2599], ["H", 0.0, 0.3333, 0.2599], ["O", 0.0638, 0.426, 0.9071], ["O", 0.2752, 0.9487, 0.8413], ["Y", 0.5039, 0.8102, 0.6743], ["O", 0.2044, 0.7115, 0.9158], ["Y", 0.2642, 0.6304, 0.8086], ["O", 0.667, 0.9022, 0.9146], ["O", 0.3529, 0.181, 0.962], ["O", 0.3249, 0.6693, 0.6422], ["O", 0.0882, 0.9023, 0.7905], ["O", 0.2111, 0.9095, 0.7344], ["O", 0.5408, 0.4477, 0.9108], ["Ta", 0.3741, 0.8638, 0.7375], ["O", 0.0424, 0.4049, 0.8105], ["O", 0.6743, 0.3393, 0.965], ["Y", 0.9812, 0.812, 0.7139], ["O", 0.864, 0.827, 0.9221], ["O", 0.0117, 0.5056, 0.6399], ["O", 0.1121, 0.0586, 0.7077], ["O", 0.5, 0.4919, 0.6405], ["Ta", 0.3045, 0.4188, 0.7596], ["O", 0.4185, 0.947, 0.8884], ["O", 0.5064, 0.0599, 0.7453], ["Ta", 0.6438, 0.7175, 0.7277], ["O", 0.007, 0.6367, 0.6947], ["O", 0.9565, 0.6496, 0.7502], ["O", 0.3751, 0.1655, 0.6418], ["Ta", 0.6404, 0.537, 0.6709], ["O", 0.7957, 0.224, 0.8732], ["O", 0.2133, 0.5234, 0.7531], ["Ta", 0.8866, 0.4524, 0.8193], ["O", 0.7461, 0.2503, 0.8133], ["Ta", 0.2732, 0.0441, 0.8054], ["Y", 0.5696, 0.1163, 0.8552], ["Ta", 0.7042, 0.8972, 0.8127], ["O", 0.3253, 0.1628, 0.7682], ["O", 0.8462, 0.5597, 0.912], ["Ta", 0.6528, 0.1532, 0.7763], ["O", 0.1091, 0.2958, 0.8547], ["Y", 0.4546, 0.8621, 0.9304], ["O", 0.9466, 0.1922, 0.6952], ["Ta", 0.2267, 0.8127, 0.8769], ["O", 0.5174, 0.8046, 0.7295], ["Y", 0.9922, 0.4765, 0.7297], ["O", 0.4828, 0.1025, 0.8035], ["O", 0.5817, 0.3374, 0.8488], ["Ta", 0.1436, 0.6407, 0.6675], ["O", 0.1203, 0.248, 0.7707], ["O", 0.487, 0.9924, 0.6392], ["O", 0.4036, 0.1098, 0.6974], ["O", 0.6687, 0.3113, 0.6386], ["Ta", 0.84, 0.9929, 0.938], ["Ta", 0.6884, 0.4518, 0.8819], ["O", 0.5989, 0.3613, 0.6861], ["O", 0.3871, 0.612, 0.9201], ["Ta", 0.5226, 0.3092, 0.9409], ["O", 0.3059, 0.7855, 0.6967], ["O", 0.7885, 0.7664, 0.8122], ["O", 0.6656, 0.6021, 0.8668], ["O", 0.5027, 0.0135, 0.964], ["O", 0.6708, 0.8287, 0.9655], ["O", 0.8291, 0.1687, 0.6384], ["Ta", 0.5352, 0.1624, 0.6646], ["O", 0.219, 0.6686, 0.853], ["O", 0.2252, 0.1707, 0.8225], ["O", 0.0344, 0.5238, 0.9628], ["O", 0.7961, 0.3047, 0.7546], ["O", 0.9666, 0.1194, 0.9082], ["Ta", 0.9756, 0.2637, 0.8841], ["O", 0.1739, 0.3378, 0.6402], ["O", 0.1854, 0.3785, 0.9621], ["O", 0.9854, 0.9989, 0.9651], ["O", 0.7618, 0.5186, 0.7994], ["Ta", 0.8268, 0.0494, 0.6698], ["O", 0.1403, 0.4885, 0.6928], ["O", 0.67, 0.8545, 0.6412], ["O", 0.7521, 0.8867, 0.6986], ["Ta", 0.0898, 0.2405, 0.8125], ["O", 0.3188, 0.7977, 0.775], ["Ta", 0.1994, 0.5359, 0.9379], ["O", 0.1603, 0.8038, 0.6429], ["O", 0.798, 0.636, 0.6433], ["O", 0.5165, 0.5644, 0.7548], ["O", 0.1287, 0.8241, 0.9622], ["O", 0.3316, 0.6911, 0.9667], ["Y", 0.5805, 0.544, 0.8219], ["O", 0.031, 0.6427, 0.805], ["O", 0.9175, 0.0721, 0.8149], ["O", 0.5231, 0.6121, 0.6919], ["Y", 0.6161, 0.664, 0.9275], ["O", 0.3156, 0.3215, 0.7237], ["O", 0.5852, 0.2519, 0.9061], ["Y", 0.1711, 0.3009, 0.684], ["O", 0.5219, 0.7204, 0.8119], ["O", 0.8289, 0.1358, 0.963], ["Ta", 0.2856, 0.1157, 0.7269], ["O", 0.3272, 0.4446, 0.8026], ["O", 0.6868, 0.9973, 0.779], ["Ta", 0.9142, 0.7195, 0.785], ["O", 0.8351, 0.6647, 0.9642], ["O", 0.9674, 0.0158, 0.6452], ["O", 0.818, 0.7907, 0.7534], ["O", 0.0738, 0.833, 0.8931], ["O", 0.6512, 0.9657, 0.8434], ["O", 0.7554, 0.6422, 0.7059], ["Ta", 0.9775, 0.7363, 0.9309], ["O", 0.5177, 0.4831, 0.9638], ["O", 0.6437, 0.067, 0.682], ["O", 0.8731, 0.4955, 0.8574]]}, "definitions": "The barrier for holes is the channel's valence edge less the insulator's, and that for electrons is the insulator's conduction edge less the channel's. By our own rule, the glass's valence edge passes over one filled level for every 20 anions, which in oxides usually puts it 0.2 to 0.7 eV under the highest, and with nitrogen can put it further. Its conduction edge passes over up to as many empty levels that are spread over fewer than ten atoms.", "run_times": ["r²SCAN and HSE06 on the channel's crystal (8 atoms): 8 s on 16 vCPUs (Intel Xeon).", "melt, quench and vibrations of the glass with PET-MAD, 6 runs (96 atoms): 1,650 to 1,811 s each on 4 vCPUs (AMD EPYC).", "r²SCAN relaxation of the glass in the DFT code, 6 runs (96 atoms): 253 to 549 s each on 16 vCPUs (AMD EPYC, Intel Xeon).", "levels of the glass in the DFT code, once with HSE06 and twice with dielectric-dependent PBE0, 6 runs (96 atoms): 205 to 773 s each on 16 vCPUs (AMD EPYC, Intel Xeon).", "melt and quench of the insulator on the channel with PET-MAD, 10 runs (276 atoms): 785 to 1,964 s each on 16 vCPUs (AMD EPYC, Intel Xeon).", "r²SCAN relaxation of the stack in the DFT code, 10 runs (372 atoms): 167 to 410 s each on 16 vCPUs (AMD EPYC, Intel Xeon)."]}